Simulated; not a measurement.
{"formula": "NiPt3", "space_group": "Imm2", "property": "optical response and colour of a metal", "method": {"name": "r²SCAN", "program": "dft", "known_error": "In our tests on 21 metals, its reflectance near 633 nm missed the measured one by 4 percentage points in the median, but by 19 to 28 in copper, TiN and AuAl₂, and in an earlier test by 38 in VN."}, "notes": ["The spectrum is that of independent particles, without local fields or spin–orbit coupling. The free electrons' damping isn't calculated, but taken as 0.1 eV. The transitions between bands are smeared by 0.1 eV, and their lifetimes, which would smooth peaks and dips, are left out.", "A reflectance is a flat surface's at normal incidence, and the colour is that of its mirror reflection in daylight. They and ε are means over polarisations. The film is free-standing and has that mean ε, and the sunlight is AM1.5G. The sphere is far smaller than the wavelength, and a value for a range is a mean over photon energy.", "These are the figures of the magnetic order that is given, and can change much with that order. The plasma energy and colour can be far off if the moments are false.", "The lowest plasmon is taken as the first energy at which ε₁ rises through zero with an ε₂ under 2, or under 5 if that zero is sharp.", "The remaining notes are on the crystal's structure and ground state.", "r²SCAN can give a metal moments that are too large, or that the real one lacks, and can choose the wrong order."], "values": {"unscreened_plasma_energy_of_free_electrons_eV": 6.03, "least_unscreened_plasma_energy_over_polarisations_eV": 5.01, "polarisation_of_plasmon_and_onset": "along a", "lowest_plasmon_eV": null, "interband_onset_eV": null, "reflectance_percent": {"450 nm": 62, "550 nm": 67, "633 nm": 71, "650 nm": 72}, "permittivity_at_633_nm": {"ε1": -16, "ε2": 22}, "interband_ε2": {"0.5 eV": 147, "0.75 eV": 83, "1 eV": 53, "1.25 eV": 35, "1.5 eV": 31, "2 eV": 21, "3 eV": 13, "5 eV": 5.4}, "plasmonic_quality_−ε1/ε2_at_633_nm": 0.73, "colour_CIELAB": {"L*": 86, "a*": 1, "b*": 4, "C*": 4}, "sunlight_absorbed_by_an_opaque_piece_percent": 27, "daylight_through_a_10_nm_film_percent": 20, "width_of_hyperbolic_range_eV": 0.0, "absorption_of_a_small_sphere_in_water_um2_per_um3": {"400 to 700 nm": 14, "700 to 1350 nm": 2.8}, "mean_interband_ε2_from_800_to_2500_nm": 62}, "structure": {"cell": {"a": 2.719, "b": 9.105, "c": 4.687}, "sites": [["Ni", "2a", 0, 0, 0], ["Pt", "2b", 0, 0.5, 0.0098], ["Pt", "4d", 0, 0.2542, 0.6702]], "relaxed_in": "r²SCAN", "starting_structure": "a calculated one from the Alexandria database"}, "ground_state": {"method": "r²SCAN", "program": "dft", "energy_above_hull_meV_per_atom": 76, "magnetic_order": "ferromagnetic"}, "notes_on_the_results": {"notes": ["The free electrons' plasma energy is 6.03 eV (7.1 along a, 5.0 along b and 5.8 along c). The plasmon is given for light polarised along a, where the crystal conducts best. That polarisation's ε₁ first rises through zero at 6.32 eV, but with an ε₂ of 3.6 that is too damped to count as a plasmon. With such a loss a zero counts only if its width is under a fifth of its energy, and this one's width is 3.19 eV. That polarisation has no plasmon up to 24 eV.", "For light polarised along a, the ε₂ of the transitions between bands is already over 1 at 0.3 eV, the lowest energy that is looked at, so no onset is given.", "At 633 nm, depending on the polarisation, it reflects 74% along a, 71% along b and 69% along c, a contrast of 5 points.", "The absorption of a small sphere of it in water has no strong, clear peak between 0.5 and 5 eV, but rises to 96 μm² per μm³ by 5 eV. The sphere's plasmon needs ε₁ near −3.5 and a small ε₂.", "From 6.19 eV to 6.44 eV, ε₁ is negative for one polarisation and positive for another. But to count as hyperbolic it has to be larger in size than ε₂ in both, and no such range is 0.05 eV wide. Within that stretch it comes nearest at 6.33 eV, where ε is 0.01 + 3.6i along a, 0.26 + 3.8i along b and −0.25 + 3.7i along c.", "The remaining notes are on the crystal's structure and ground state.", "Another structure of this formula, one built by analogy with a form of CoPt₃, in space group R-3m, lies 73 meV per atom below the crystal."]}, "run_times": {"this_property": ["r²SCAN single point with independent-particle optics (4 atoms, 3,645 k-points, 78 bands, k·p interpolation between the k-points, spin-polarised): 2.3 min on 16 vCPUs (AMD EPYC)."]}}